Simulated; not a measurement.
{"formula": "CuAgAuZn2", "space_group": "Cmcm", "property": "relaxed structure and formation energy", "method": {"name": "r²SCAN", "program": "dft", "known_error": "On alloys and other crystals with few anions or none in our tests, it missed measured formation enthalpies by 0.05 eV per atom and volumes by 1.5% on average. Its competing phases and elements may have used any of our builds. Put on one zero, their energies agreed within 0.13 meV per atom in nine of ten, but about one magnetic run in fifty ended in another state."}, "notes": ["A learned potential took the relaxation's first steps, and DFT finished it. No distortion of lower symmetry was looked for, except any that an order of spins or orbitals brings, so the crystal may be unstable against one.", "The values with spin–orbit coupling rest on a further run, with no atom moved. All the others leave it out.", "The hull is built from a list of measured and predicted phases of these elements, in the same method. Most of those were relaxed by a learned potential and then loosely by DFT, which in a few left the potential's cell as it was.", "In our tests the cohesive energies of 22 transition metals missed by 0.4 eV per atom on average, and a compound carries its elements' errors in proportion.", "The states at the Fermi level are averaged over about 0.1 eV.", "A label such as Zn1 counts that element's sites, in the structure's order.", "The formation energy is relative to fcc Cu, fcc Ag, fcc Au and hcp Zn.", "Our list of phases has no other structure of this formula, so none was compared."], "values": {"formation_energy_eV_per_atom": -0.109, "energy_above_hull_meV_per_atom": 36, "cohesive_energy_eV_per_atom": 2.74, "band_gap_eV": 0.0, "states_at_fermi_level_per_eV_per_atom": 0.24, "unenhanced_sommerfeld_coefficient_mJ_per_K2_per_mol_of_atoms": 0.57, "density_g_per_cm3": 11.23, "volume_Å3_per_atom": 14.77, "magnetic_order": "none", "formation_energy_with_spin_orbit_eV_per_atom": -0.118, "band_gap_with_spin_orbit_eV": 0.0, "states_at_fermi_level_with_spin_orbit_per_eV_per_atom": 0.25, "dimensions_of_bonding": 3, "is_polar": false, "nearest_neighbours_Å": {"Cu–Zn": 2.65, "Au–Zn": 2.67, "Ag–Zn": 2.74}, "neighbours": {"Cu": "6 Zn (2 at 2.65, 2 at 2.77 and 2 at 2.78 Å), 4 Au at 2.74 Å and 2 Ag at 2.76 Å [cuboctahedron]", "Ag": "6 Zn (4 at 2.74 and 2 at 2.89 Å), 2 Cu at 2.76 Å, 2 Ag at 2.79 Å and 2 Au at 2.86 Å [cuboctahedron]", "Au": "6 Zn (4 at 2.67 and 2 at 2.76 Å), 4 Cu at 2.74 Å and 2 Ag at 2.86 Å [cuboctahedron]", "Zn1": "6 Ag (4 at 2.74 and 2 at 2.89 Å), 2 Au at 2.76 Å, 2 Cu at 2.77 Å and 2 Zn at 2.88 Å [cuboctahedron]", "Zn2": "4 Cu (2 at 2.65 and 2 at 2.78 Å), 4 Au at 2.67 Å and 4 Zn at 2.74 Å [cuboctahedron]"}, "shortest_distances_of_other_pairs_Å": {"Cu–Cu": 3.78, "Au–Au": 3.78}, "lowest_mixture_of_other_formulas": [{"formula": "AgAuZn", "space_group": "P6_3/mmc", "share_of_atoms": 0.6, "formation_energy_eV_per_atom": -0.169, "structure_is_by_analogy": true}, {"formula": "Cu5Zn8", "space_group": "I-43m", "share_of_atoms": 0.274, "formation_energy_eV_per_atom": -0.126, "structure_is_from": "the Materials Project"}, {"formula": "Cu3Zn", "space_group": "Pm-3m", "share_of_atoms": 0.126, "formation_energy_eV_per_atom": -0.076, "structure_is_by_analogy": true}], "energy_above_that_mixture_meV_per_atom": 36}, "structure": {"cell": {"a": 3.955, "b": 19.742, "c": 3.782}, "sites": [["Cu", "4c", 0, 0.1534, 0.25], ["Ag", "4c", 0, 0.9481, 0.25], ["Au", "4c", 0, 0.3431, 0.25], ["Zn", "4c", 0, 0.555, 0.25], ["Zn", "4c", 0, 0.7524, 0.25]], "relaxed_in": "r²SCAN", "before_relaxation": {"source": "a calculated one from the Alexandria database", "space_group": "Cmcm", "cell": {"a": 3.968, "b": 19.794, "c": 3.939}, "sites": [["Cu", "4c", 0, 0.1543, 0.25], ["Ag", "4c", 0, 0.9485, 0.25], ["Au", "4c", 0, 0.3429, 0.25], ["Zn", "4c", 0, 0.5569, 0.25], ["Zn", "4c", 0, 0.7512, 0.25]]}}, "notes_on_the_results": {"notes": ["No lower state came from starting with parallel spins."]}, "run_times": {"relaxation_and_ground_state": ["The learned potential PET-MAD, first guess at the structure, which DFT may not use (10 atoms): 14 s on 4 vCPUs (AMD EPYC).", "r²SCAN single point, 5 runs (10 atoms): from 13 s (243 k-points, light settings) to 30 s (640 k-points) on 4 vCPUs (AMD EPYC), summing to 90 s.", "r²SCAN relaxation, 2 runs (10 atoms): 17 s (640 k-points, 5 steps) and 18 s (240 k-points, 8 steps) on 16 vCPUs (AMD EPYC).", "r²SCAN single point with band energies (10 atoms, 280 k-points, bands at 281 k-points): 16 s on 16 vCPUs (AMD EPYC).", "r²SCAN single point with density of states (10 atoms, 160 k-points, 1,280-point k-mesh for the density of states): 13 s on 16 vCPUs (AMD EPYC).", "r²SCAN+SOC single point with density of states (10 atoms, 160 k-points, 1,280-point k-mesh for the density of states): 33 s on 16 vCPUs (AMD EPYC).", "Together these used 33 vCPU-minutes."]}}